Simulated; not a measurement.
{"about": "The threshold displacement energy is the least kinetic energy that one atom of a crystal has to be given for a defect to be left behind. It decides which ions and electrons damage the crystal in plasma etching, ion implantation and electron microscopy, and it depends strongly on the direction of the kick.", "case": "O, bonded to 4 Hf, in HfO2 (monoclinic baddeleyite structure), kicked in one direction (about 3° off [0 1 0], 48° from pointing at a bonded neighbour)", "series": ["Displacing O, bonded to 4 Hf, in HfO2 (monoclinic baddeleyite structure), as the kick's direction (indexed in axes of about 5.1, 5.2 and 5.3 Å, with β = 99°) changes", "Displacing an atom X, bonded to 4 A, in crystals AX2 of the monoclinic baddeleyite structure, with the kick's direction fixed (about 3° off [0 1 0], 48° from pointing at a bonded neighbour), as the crystal changes"], "method": "Born–Oppenheimer molecular dynamics in r²SCAN, in VASP (plane waves to 400 eV, the PAW files Hf_pv, O_GW_new, the Γ point alone, no spin, and Gaussian smearing of 0.1 eV), in a cell of 192 atoms at the lattice constants of r²SCAN. One atom of the relaxed crystal is given the kick, and our own velocity Verlet integrator moves the atoms on VASP's forces. Friction on the half of the atoms that lie farthest from the kick stands in for the rest of the crystal. A trajectory ends once every atom is back on a site of its own element, though not necessarily its first one, or once the damage has stopped changing. What is left is then relaxed, and counts as damage if an atom is still out of place and the cell lies over 0.5 eV above the perfect one. The kick is raised in strides of 20%, or more while no atom gets far, and the first stride that leaves damage is halved. Where an atom first went over 1.8 bonds and came back, at under two thirds of the threshold, the kicks 9.5% on either side are tried too.", "limits": "The nuclei are classical and start at rest, with no thermal or zero-point motion, which would blur the threshold. The electrons stay in their lowest state without spin, so excited states and doping play no part. The cell as a whole is neutral, though a vacancy and an interstitial in it can take opposite charges. Damage counts as lasting if it's still there at the end, however small the barrier to its healing, so much of it may not survive at room temperature. A stronger kick doesn't always leave more damage, and a narrow window of damage can be missed between the kicks that were tried, or below them.", "tests_of_the_method": "The cell's size, the friction and the rules for ending a trajectory were tested without DFT, on 180 thresholds in eight classical models of Si, diamond, SiC, GaN, CdTe, quartz and MgO, against longer runs in cells of about 4,000 atoms with no friction, and with the damage relaxed in both. Of the thresholds for any damage, 60% were the same and 86% within 20%, but 8% differed by over a factor of 1.5, and those for a vacancy and an interstitial did about as well. In the same models a search in steps of 9.5% found a lower window of damage in a tenth of the cases, a median 30% lower. The PAW files' errors at short range are from two free atoms' energy in r²SCAN, in VASP at 400 eV, less that with all electrons, in PySCF. Of 24 relaxed vacancy–interstitial pairs that were drawn at random (in Al2O3, AlN, GaAs, Ge, MgO, Si3N4, SiC, SiGe, SiO2), and run for 0.5 ps at about 250 K, 24 lasted. ", "lab_check": "In oxides this method missed its check against measurements. It sets r²SCAN's least threshold for a vacancy and an interstitial, over 10 to 16 directions, against one study's least threshold for each atom, as measured by irradiation with electrons: Al in Al2O3, 16.4 against 18 eV (−9%, Radiation Effects 74, 181 (1983)); O in Al2O3, 21.6 against 76 eV (−72%, Radiation Effects 74, 181 (1983)); O in MgO, 19.7 against 49 eV (−60%, J. Chem. Phys. 90, 807 (1989)). Other measurements for O in Al2O3 run from 40 to 90 eV. The median error is 60%, against a pass mark of 25%. Of the 3 pairs whose measured values differ by a factor of 1.5 or more, 3 are in the right order, against a mark of 80%, and the error in their log ratios is 81% of those ratios' size, against a mark of 50%. That is 3 of the 6 atoms that were planned, and the rest were left out for their cost and their little use in chips. Our damage may be among any element and has to last only a picosecond or less, whereas a measurement is put down to one element, and sees only defects that last far longer. The cause of the miss isn't known. These lowest pairs were each run for 0.5 ps at about 280 K and at 890 K. That of O in Al2O3 healed in one of its two runs, but the next lowest, at 23.7 eV, lasted, as did the other two.", "crystal_in_r²SCAN": {"name": "HfO2 (monoclinic baddeleyite structure)", "axes_in_which_directions_are_indexed_Å": {"a": [5.091, 0.0, -0.01], "b": [0.0, 5.159, 0.0], "c": [-0.857, 0.0, 5.198]}, "volume_per_atom_Å³": 11.37, "masses_Da": {"Hf": 178.49, "O": 16.0}, "shortest_distance_between_the_supercell's_images_Å": 13.4, "the_struck_atom's_bonds_Å": {"Hf": [2.13, 2.15, 2.23, 2.24]}, "the_struck_atom's_Bader_charge": -1.35, "mean_Bader_charges": {"Hf": 2.63, "O": -1.32}}, "direction": {"name": "about 3° off [0 1 0], 48° from pointing at a bonded neighbour", "unit_vector": [-0.052, 0.999, 0.007], "atoms_near_its_line": [{"element": "Hf", "ahead_Å": 1.2, "aside_Å": 1.79}, {"element": "Hf", "ahead_Å": 1.48, "aside_Å": 1.66}, {"element": "O", "ahead_Å": 2.09, "aside_Å": 2.04}, {"element": "O", "ahead_Å": 2.68, "aside_Å": 0.43}, {"element": "Hf", "ahead_Å": 3.66, "aside_Å": 1.61}, {"element": "Hf", "ahead_Å": 4.17, "aside_Å": 1.9}]}, "threshold_displacement_energy_in_r²SCAN": {"for_any_lasting_damage": {"eV": 23.7, "between_eV": [22.6, 24.8]}, "for_a_vacancy_and_an_interstitial": {"eV": 23.7, "between_eV": [22.6, 24.8]}, "about": "Each is the middle of the two kicks that it lies between. The second needs an empty site: one that is left over when as many sites as possible are each given an atom of their own, within 0.8 of their shortest bond, or 0.65 for an atom of another element that has a nearer site. The second is usually sought up to three times the first, or 153 eV. The first also counts switched bonds and swapped atoms, if they cost over 0.5 eV. Either counts damage among any of the crystal's elements, and not only the struck one."}, "kicks_tried_in_r²SCAN": [{"kick_eV": 11.9, "outcome": "no damage: the crystal healed", "farthest_move_of_the_struck_atom_Å": 1.39, "most_kinetic_energy_of_another_atom_eV": 2.3, "fs": 76, "steps": 33, "drift_in_energy_as_percent_of_the_kick": 1.3}, {"kick_eV": 14.3, "outcome": "no damage: the crystal healed", "farthest_move_of_the_struck_atom_Å": 1.58, "most_kinetic_energy_of_another_atom_eV": 3.0, "fs": 88, "steps": 39, "drift_in_energy_as_percent_of_the_kick": 1.3}, {"kick_eV": 17.2, "outcome": "no damage: the crystal healed", "farthest_move_of_the_struck_atom_Å": 1.88, "most_kinetic_energy_of_another_atom_eV": 3.5, "fs": 107, "steps": 48, "drift_in_energy_as_percent_of_the_kick": 0.8}, {"kick_eV": 20.6, "outcome": "no damage: the crystal healed", "farthest_move_of_the_struck_atom_Å": 2.37, "most_kinetic_energy_of_another_atom_eV": 4.3, "fs": 107, "steps": 59, "drift_in_energy_as_percent_of_the_kick": 1.2}, {"kick_eV": 22.6, "outcome": "no damage: the crystal healed", "farthest_move_of_the_struck_atom_Å": 2.61, "most_kinetic_energy_of_another_atom_eV": 4.5, "fs": 501, "steps": 174, "drift_in_energy_as_percent_of_the_kick": 0.5}, {"kick_eV": 24.8, "outcome": "damage (empty sites: 1 O; atoms between sites or sharing one: 1 O; atoms that are shifted, but keep their neighbours: 1 O)", "farthest_move_of_the_struck_atom_Å": 2.67, "most_kinetic_energy_of_another_atom_eV": 5.4, "stored_energy_eV": 4.92, "fs": 962, "steps": 298, "drift_in_energy_as_percent_of_the_kick": 3.6}], "course_of_the_weakest_damaging_kick_in_r²SCAN": {"kick_eV": 24.8, "columns": ["fs", "the struck atom's distance from its site, Å", "its kinetic energy, eV", "the cell's potential energy, eV"], "rows": [[2.6, 0.45, 23.37, 1.44], [3.91, 0.66, 21.63, 3.17], [5.92, 0.97, 17.91, 6.76], [8.84, 1.36, 12.37, 11.46], [12.27, 1.74, 8.84, 13.23], [18.71, 2.29, 4.58, 14.87], [27.67, 2.67, 0.34, 16.35], [41.95, 2.31, 3.25, 13.78], [61.78, 1.97, 0.39, 16.73], [95.37, 1.12, 1.0, 15.84], [140.69, 0.09, 0.19, 14.76], [208.19, 0.13, 0.05, 13.59], [313.19, 0.08, 0.01, 11.67], [470.68, 0.16, 0.05, 9.74], [703.18, 0.19, 0.04, 8.08]], "highest_potential_energy": {"eV": 18.29, "as_percent_of_the_kick": 74, "fs": 24.2, "the_struck_atom's_distance_from_its_site_Å": 2.6}, "most_kinetic_energy_of_another_atom": {"element": "O", "eV": 5.45, "fs": 33.6}, "closest_approaches_Å": {"Hf–Hf": 3.02, "Hf–O": 1.6, "O–O": 1.23}, "error_of_the_PAW_files_for_two_free_atoms_that_close_as_percent_of_the_kick": {"Hf–O": 0.0, "O–O": 0.4}}, "what_it_leaves_in_r²SCAN": {"kick_eV": 24.8, "the_struck_atom_ends": "on its own site, 0.1 Å from its start", "empty_sites": [{"element": "O", "from_the_struck_atom's_site_Å": 5.16}], "atoms_out_of_place": 2, "those_atoms": [{"atom": "another O (number 82)", "moved_Å": 2.37, "nearest_site": "O", "from_that_site_Å": 1.42, "from_the_nearest_empty_site_or_its_periodic_image_Å": 4.59, "neighbours_Å": [["Hf", 1.98], ["Hf", 2.08], ["Hf", 2.19]]}, {"atom": "another O (number 116)", "moved_Å": 1.0, "nearest_site": "O", "from_that_site_Å": 1.0, "from_the_nearest_empty_site_or_its_periodic_image_Å": 4.13, "neighbours_Å": [["Hf", 2.11], ["Hf", 2.12], ["Hf", 2.16], ["Hf", 2.57]], "note": "It keeps the neighbours that it started with."}], "atoms_that_took_a_like_atom's_site": 2, "stored_energy_eV": 4.92, "stored_as_percent_of_the_kick": 20}, "energies_by_method": {"about": "Single points in VASP, without spin, on the r²SCAN structures from the kick of 24.8 eV, each less the perfect cell's energy in the same method. They show how far the methods agree on the energies behind the threshold, and aren't thresholds themselves.", "potential_energy_of_its_highest_frame": {"r²SCAN": {"eV": 18.29}, "PBEsol": {"eV": 17.32, "percent_over_r²SCAN": -5.3}, "RPBE": {"eV": 18.04, "percent_over_r²SCAN": -1.4}, "HSE06": {"eV": 18.09, "percent_over_r²SCAN": -1.1}, "with_other_settings": {"r²SCAN on four k-points": {"eV": 18.29, "percent_over_r²SCAN": 0.0}}, "the_methods_agree_on_its_sign": true}, "energy_stored_in_the_relaxed_damage": {"r²SCAN": {"eV": 4.92}, "PBEsol": {"eV": 4.74, "percent_over_r²SCAN": -3.6}, "RPBE": {"eV": 4.79, "percent_over_r²SCAN": -2.6}, "HSE06": {"eV": 5.08, "percent_over_r²SCAN": 3.4}, "with_other_settings": {"r²SCAN on four k-points": {"eV": 4.92, "percent_over_r²SCAN": -0.1}}, "the_methods_agree_on_its_sign": true}, "spin": "In r²SCAN, a start from parallel moments on the atoms around the damage finds no lower state with spin."}, "projectiles_from_r²SCAN's_threshold_for_any_damage": {"about": "The least energy with which each could hand a free atom of this element 23.7 eV, in one head-on collision. These aren't a real ion's thresholds: it loses energy on its way in and pushes on several atoms at once, but in a compound can hand on more by way of another element's atom.", "ions_eV": {"H": 106.0, "He": 37.0, "B": 24.6, "F": 23.9, "Ar": 29.0, "As": 40.9, "Xe": 61.2}, "electron_keV": 151.0}, "doubts": ["Some of these results are doubtful; see the notes after them."], "structures": {"about": "Lengths are in Å, positions are Cartesian, and atoms are counted from 0.", "primitive_cell": {"symbols": ["Hf", "Hf", "Hf", "Hf", "O", "O", "O", "O", "O", "O", "O", "O"], "cell": [[5.0915, 0.0, -0.0104], [0.0, 5.1587, 0.0], [-0.8572, 0.0, 5.1976]], "positions": [[0.4599, 0.216, 4.1151], [3.7744, 4.9427, 1.0721], [3.3457, 2.7954, 3.6709], [0.8885, 2.3634, 1.5163], [0.2476, 3.8289, 0.1092], [3.9866, 1.3299, 5.078], [4.4152, 1.2495, 2.4792], [-0.181, 3.9092, 2.708], [2.0543, 0.856, 0.8077], [2.1799, 4.3027, 4.3795], [2.6085, 3.4354, 1.7807], [1.6257, 1.7234, 3.4065]]}, "struck_atom_of_the_primitive_cell": 4, "supercell_in_primitive_vectors": [[2, 0, 2], [1, -1, -2], [2, 2, 0]], "struck_atom_of_the_supercell": {"number": 4, "starts_at": [0.249, 3.829, 0.11]}, "supercell_after_the_kick_of_24.8_eV": {"symbols": ["Hf", "Hf", "Hf", "Hf", "O", "O", "O", "O", "O", "O", "O", "O", "Hf", "Hf", "Hf", "Hf", "O", "O", "O", "O", "O", "O", "O", "O", "Hf", "Hf", "Hf", "Hf", "O", "O", "O", "O", "O", "O", "O", "O", "Hf", "Hf", "Hf", "Hf", "O", "O", "O", "O", "O", "O", "O", "O", "Hf", "Hf", "Hf", "Hf", "O", "O", "O", "O", "O", "O", "O", "O", "Hf", "Hf", "Hf", "Hf", "O", "O", "O", "O", "O", "O", "O", "O", "Hf", "Hf", "Hf", "Hf", "O", "O", "O", "O", "O", "O", "O", "O", "Hf", "Hf", "Hf", "Hf", "O", "O", "O", "O", "O", "O", "O", "O", "Hf", "Hf", "Hf", "Hf", "O", "O", "O", "O", "O", "O", "O", "O", "Hf", "Hf", "Hf", "Hf", "O", "O", "O", "O", "O", "O", "O", "O", "Hf", "Hf", "Hf", "Hf", "O", "O", "O", "O", "O", "O", "O", "O", "Hf", "Hf", "Hf", "Hf", "O", "O", "O", "O", "O", "O", "O", "O", "Hf", "Hf", "Hf", "Hf", "O", "O", "O", "O", "O", "O", "O", "O", "Hf", "Hf", "Hf", "Hf", "O", "O", "O", "O", "O", "O", "O", "O", "Hf", "Hf", "Hf", "Hf", "O", "O", "O", "O", "O", "O", "O", "O", "Hf", "Hf", "Hf", "Hf", "O", "O", "O", "O", "O", "O", "O", "O"], "cell": [[8.4685, 0.0, 10.3744], [6.806, -5.1587, -10.4056], [10.183, 10.3175, -0.0208]], "positions": [[0.47, 0.24, 4.12], [3.79, 4.94, 1.07], [3.36, 2.8, 3.67], [0.89, 2.38, 1.52], [0.24, 3.92, 0.13], [4.01, 1.37, 5.09], [4.4, 1.26, 2.49], [-0.19, 3.9, 2.73], [2.05, 0.86, 0.82], [2.17, 4.3, 4.38], [2.62, 3.44, 1.77], [1.6, 1.77, 3.42], [6.38, 0.18, -1.09], [9.71, 4.94, -4.15], [9.28, 2.79, -1.54], [6.82, 2.35, -3.69], [6.24, 3.81, -5.13], [9.91, 1.32, -0.14], [10.34, 1.26, -2.74], [5.78, 3.9, -2.51], [7.99, 0.84, -4.38], [8.16, 4.31, -0.84], [8.55, 3.42, -3.44], [7.55, 1.71, -1.78], [5.55, 0.22, 4.11], [8.92, 4.95, 1.07], [8.43, 2.79, 3.67], [5.99, 2.35, 1.5], [5.34, 3.81, 0.09], [9.06, 1.32, 5.06], [9.49, 1.22, 2.47], [4.92, 3.92, 2.69], [7.12, 0.82, 0.81], [7.27, 4.31, 4.36], [7.7, 3.42, 1.74], [6.71, 1.72, 3.39], [4.73, 0.24, 9.29], [8.06, 4.96, 6.23], [7.6, 2.83, 8.85], [5.16, 2.39, 6.69], [4.5, 3.86, 5.29], [8.24, 1.38, 10.26], [8.65, 1.26, 7.67], [4.08, 3.93, 7.89], [6.31, 0.87, 6.01], [6.46, 4.39, 9.54], [6.87, 3.46, 6.95], [5.88, 1.78, 8.6], [5.57, 5.38, 4.1], [8.89, 10.1, 1.07], [8.47, 7.95, 3.67], [6.01, 7.51, 1.5], [5.35, 8.99, 0.09], [9.09, 6.49, 5.07], [9.42, 6.45, 2.47], [4.9, 9.05, 2.67], [7.16, 6.0, 0.8], [7.27, 9.45, 4.36], [7.69, 8.62, 1.76], [6.71, 6.9, 3.39], [11.48, 0.22, -1.1], [14.79, 4.98, -4.15], [14.27, 2.79, -1.63], [11.89, 2.36, -3.75], [11.29, 3.84, -5.14], [12.84, 3.28, 1.76], [15.44, 1.26, -2.72], [10.87, 3.91, -2.54], [13.12, 0.9, -4.42], [13.31, 4.27, -0.65], [13.58, 3.52, -3.45], [12.61, 1.73, -1.85], [10.62, 0.19, 4.1], [13.52, 5.17, 1.24], [13.52, 2.76, 3.64], [11.05, 2.36, 1.51], [10.48, 3.82, 0.07], [14.14, 1.31, 5.08], [14.6, 1.21, 2.5], [9.95, 3.85, 2.69], [12.2, 0.82, 0.8], [12.44, 4.33, 4.34], [11.74, 5.54, 2.03], [11.79, 1.72, 3.43], [9.78, 0.21, 9.31], [13.1, 4.94, 6.26], [12.66, 2.78, 8.85], [10.21, 2.37, 6.68], [9.59, 3.82, 5.27], [13.3, 1.3, 10.25], [13.73, 1.22, 7.67], [9.18, 3.93, 7.89], [11.34, 0.82, 6.01], [11.5, 4.32, 9.54], [11.97, 3.39, 6.93], [10.95, 1.72, 8.6], [11.51, 5.42, -1.17], [14.76, 10.07, -4.1], [14.24, 7.82, -1.47], [11.93, 7.5, -3.78], [11.27, 8.99, -5.14], [15.12, 6.31, -0.11], [15.51, 6.42, -2.76], [10.88, 9.05, -2.5], [13.18, 6.13, -4.61], [13.17, 9.4, -0.8], [13.6, 8.6, -3.37], [12.82, 6.54, -2.19], [10.75, 5.41, 3.98], [13.95, 10.09, 1.08], [13.5, 8.02, 3.75], [11.16, 7.48, 1.55], [10.41, 8.98, 0.11], [14.18, 6.49, 5.1], [14.53, 6.48, 2.52], [9.99, 9.1, 2.71], [12.58, 6.73, 0.17], [12.44, 9.64, 4.38], [12.77, 8.67, 1.9], [11.65, 7.22, 3.73], [9.8, 5.42, 9.31], [13.1, 10.15, 6.28], [12.7, 7.95, 8.84], [10.25, 7.49, 6.68], [9.56, 9.02, 5.37], [13.32, 6.48, 10.26], [13.75, 6.41, 7.67], [9.09, 9.06, 8.08], [11.36, 5.94, 6.03], [11.47, 9.41, 9.58], [11.94, 8.6, 6.94], [10.98, 6.88, 8.58], [15.7, 0.17, 4.13], [19.07, 4.94, 1.03], [18.65, 2.81, 3.64], [16.21, 2.3, 1.65], [15.12, 1.68, -0.09], [19.25, 1.34, 5.04], [19.68, 1.25, 2.44], [15.11, 3.95, 2.53], [17.33, 0.83, 0.81], [17.44, 4.29, 4.34], [17.85, 3.46, 1.75], [16.92, 1.69, 3.42], [16.69, 5.49, -1.17], [19.9, 10.1, -4.17], [19.52, 7.98, -1.57], [17.01, 7.56, -3.72], [16.36, 9.01, -5.09], [20.13, 6.49, -0.17], [20.58, 6.45, -2.75], [15.9, 9.02, -2.47], [18.17, 6.03, -4.38], [18.3, 9.44, -0.85], [18.75, 8.62, -3.45], [17.82, 6.91, -1.85], [15.71, 5.36, 4.08], [19.03, 10.09, 1.04], [18.6, 7.95, 3.62], [16.14, 7.48, 1.5], [15.46, 8.91, 0.11], [19.26, 6.47, 5.02], [19.7, 6.4, 2.42], [15.12, 9.08, 2.7], [17.4, 6.05, 0.74], [17.43, 9.43, 4.36], [17.86, 8.58, 1.75], [16.9, 6.84, 3.36], [14.9, 5.36, 9.29], [18.2, 10.1, 6.25], [17.78, 7.96, 8.86], [15.32, 7.53, 6.7], [14.67, 9.01, 5.32], [18.46, 6.44, 10.23], [18.84, 6.42, 7.63], [14.24, 9.08, 7.89], [16.49, 6.03, 5.97], [16.62, 9.49, 9.53], [17.04, 8.59, 6.96], [16.06, 6.89, 8.59], [20.85, 5.38, 4.02], [24.1, 10.1, 1.05], [23.7, 7.94, 3.62], [21.25, 7.51, 1.45], [20.62, 8.99, 0.05], [24.36, 6.51, 5.02], [24.78, 6.43, 2.43], [20.18, 9.04, 2.65], [22.44, 6.04, 0.74], [22.51, 9.41, 4.37], [22.97, 8.62, 1.72], [22.02, 6.86, 3.27]]}}, "notes_on_the_results": {"doubts": ["At 24.8 eV the total energy drifted by +0.9 eV, or 4% of the kick."]}, "run_times": ["r²SCAN relaxation of the crystal's own cell in VASP (12 atoms): 1,256 s on 16 vCPUs (AMD EPYC).", "r²SCAN relaxation in VASP (192 atoms): 913 s on 32 vCPUs (AMD EPYC).", "a leg of a r²SCAN trajectory in VASP, 12 runs (192 atoms): 1,494 to 7,572 s each on 32 vCPUs (AMD EPYC, Intel Xeon).", "r²SCAN relaxation after a trajectory, in VASP (192 atoms): 953 s on 32 vCPUs (AMD EPYC).", "single points in VASP (r²SCAN, PBEsol, RPBE), 3 runs (192 atoms): 387 to 504 s each on 32 vCPUs (AMD EPYC, Intel Xeon).", "single point in VASP (r²SCAN), 4 runs (192 atoms): 457 to 1,475 s each on 32 vCPUs (AMD EPYC).", "single points in VASP (r²SCAN, HSE06), 3 runs (192 atoms): 2,518 to 3,250 s each on 32 vCPUs (AMD EPYC).", "r²SCAN single point in VASP, with Bader's charges by critic2 (192 atoms): 284 s on 32 vCPUs (AMD EPYC)."]}